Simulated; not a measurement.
{"formula": "V12AuAl3", "space_group": "Pmmm", "property": "relaxed structure and formation energy", "method": {"name": "r²SCAN", "program": "our DFT code", "known_error": "On magnetic metals in our tests, it missed measured formation enthalpies by 0.08 eV per atom and volumes by 2% on average. Its competing phases and elements may have used any of our builds. Put on one zero, their energies agreed within 0.13 meV per atom in nine of ten, but about one magnetic run in fifty ended in another state."}, "notes": ["A learned potential took the relaxation's first steps, and DFT finished it. No distortion of lower symmetry was looked for, except any that an order of spins or orbitals brings, so the crystal may be unstable against one.", "The values with spin–orbit coupling rest on a further run, with no atom moved and the spins started along c. All the others leave it out. In our tests on six compounds, our DFT code and VASP differed by 0.01 eV per atom on average in the coupling's effect on the formation energy.", "The hull is built from a list of measured and predicted phases of these elements, in the same method. Most of those were relaxed by a learned potential and then loosely by DFT, which in a few left the potential's cell as it was.", "In our tests the cohesive energies of 22 transition metals missed by 0.4 eV per atom on average, and a compound carries its elements' errors in proportion.", "The states at the Fermi level are averaged over about 0.1 eV.", "A label such as V1 counts that element's sites, in the structure's order.", "The formation energy is relative to bcc V, fcc Au and fcc Al.", "Our list of phases has no other structure of this formula, so none was compared.", "r²SCAN can give a metal moments that are too large, or that the real one lacks, and can choose the wrong order."], "caution": "Some of these results are doubtful; see the notes after them.", "values": {"formation_energy_eV_per_atom": -0.175, "energy_above_hull_meV_per_atom": 64, "cohesive_energy_eV_per_atom": 4.57, "band_gap_eV": 0.0, "states_at_fermi_level_per_eV_per_atom": 1.12, "unenhanced_sommerfeld_coefficient_mJ_per_K2_per_mol_of_atoms": 2.64, "density_g_per_cm3": 6.57, "volume_Å3_per_atom": 14.05, "magnetic_order": "antiferromagnetic", "kind_of_order_is_decided_in_this_method": true, "net_moment_μB_per_formula_unit": 0.0, "formation_energy_with_spin_orbit_eV_per_atom": -0.185, "band_gap_with_spin_orbit_eV": 0.0, "states_at_fermi_level_with_spin_orbit_per_eV_per_atom": 1.12, "dimensions_of_bonding": 3, "is_polar": false, "nearest_neighbours_Å": {"V–V": 2.31, "V–Al": 2.67, "V–Au": 2.69}, "neighbours": {"V1 and V3": "10 V (2 at 2.37 to 2.42 and 8 at 2.96 to 2.97 Å), 2 Al at 2.69 to 2.72 Å and 2 Au at 2.69 to 2.71 Å", "V2 and V4": "10 V (2 at 2.31 to 2.50 and 8 at 2.90 to 3.00 Å) and 4 Al at 2.69 to 2.71 Å", "V5": "10 V (2 at 2.40 to 2.46 and 8 at 2.90 to 2.97 Å), 3 Al (1 at 2.67 and 2 at 2.69 Å) and 1 Au at 2.73 Å", "Au": "12 V (4 at 2.69, 4 at 2.71 and 4 at 2.73 Å) [icosahedron]", "Al1 and Al2": "12 V at 2.67 to 2.72 Å [icosahedron]"}, "lowest_mixture_of_other_formulas": [{"formula": "V3Al", "space_group": "Fm-3m", "share_of_atoms": 0.75, "formation_energy_eV_per_atom": -0.278, "structure_is_from": "our own calculations"}, {"formula": "V3Au", "space_group": "Pm-3n", "share_of_atoms": 0.25, "formation_energy_eV_per_atom": -0.121, "structure_is_from": "the Materials Project"}], "energy_above_that_mixture_meV_per_atom": 64}, "structure": {"cell": {"a": 4.808, "b": 4.859, "c": 9.624}, "sites": [["V", "2i", 0.2483, 0, 0], ["V", "2j", 0.2595, 0, 0.5], ["V", "2r", 0, 0.5, 0.1248], ["V", "2r", 0, 0.5, 0.3707], ["V", "4v", 0.5, 0.2472, 0.2533], ["Au", "1f", 0.5, 0.5, 0], ["Al", "1h", 0.5, 0.5, 0.5], ["Al", "2q", 0, 0, 0.2507]], "relaxed_in": "r²SCAN", "before_relaxation": {"source": "a calculated one from the Alexandria database", "space_group": "Pmmm", "cell": {"a": 4.821, "b": 4.854, "c": 9.592}, "sites": [["V", "2i", 0.2487, 0, 0], ["V", "2j", 0.2595, 0, 0.5], ["V", "2r", 0, 0.5, 0.1245], ["V", "2r", 0, 0.5, 0.3695], ["V", "4v", 0.5, 0.2464, 0.2542], ["Au", "1f", 0.5, 0.5, 0], ["Al", "1h", 0.5, 0.5, 0.5], ["Al", "2q", 0, 0, 0.2512]]}}, "notes_on_the_results": {"notes": ["The relaxed crystal is itself among the listed phases, one from Alexandria.", "In its magnetic order, a distortion shifts atoms by up to 0.01 Å, which is averaged out in the structure that is given."]}, "run_times": {"relaxation_and_ground_state": ["The learned potential PET-OMat, first guess at the structure, which DFT may not use (16 atoms): 9 s on 4 vCPUs (Intel Xeon).", "Our DFT code, r²SCAN single point (16 atoms, 48 k-points, spin-polarised): 6.0 min on 4 vCPUs (AMD EPYC).", "Our DFT code, r²SCAN single point, 3 runs (spin-polarised, light settings): from 1.9 min to 3.4 min (both of those: 16 atoms, 196 k-points) on 16 vCPUs (AMD EPYC), summing to 7.5 min.", "Our DFT code, r²SCAN relaxation, 6 runs (spin-polarised): from 60 s (16 atoms, 180 k-points, 7 steps) to 3.5 min (32 atoms, 90 k-points, 7 steps) on 16 vCPUs (AMD EPYC), summing to 12 min.", "Our DFT code, r²SCAN single point (16 atoms, 196 k-points, light settings): 21 s on 4 vCPUs (AMD EPYC).", "Our DFT code, r²SCAN single point, 65 runs (spin-polarised): from 15 s (16 atoms, 196 k-points, light settings) to 2.9 min (32 atoms, 96 k-points, light settings) on 16 vCPUs (AMD EPYC), summing to 53 min.", "Our DFT code, r²SCAN single point with band energies (32 atoms, 224 k-points, bands at 120 k-points, spin-polarised): 3.7 min on 16 vCPUs (AMD EPYC).", "Our DFT code, r²SCAN single point with density of states (32 atoms, 54 k-points, 432-point k-mesh for the density of states, spin-polarised): 1.9 min on 16 vCPUs (AMD EPYC).", "Our DFT code, r²SCAN+SOC single point with density of states (32 atoms, 54 k-points, 432-point k-mesh for the density of states): 5.7 min on 16 vCPUs (AMD EPYC).", "Together these used 23 vCPU-hours."]}}